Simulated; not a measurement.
{"formula": "NiNbO4", "space_group": "C2/m", "property": "relaxed structure and formation energy", "method": {"name": "r²SCAN+U (U = 2.4 eV on Ni)", "program": "dft", "known_error": "On oxides and halides with a U in our tests, it missed measured formation enthalpies by 0.03 eV per atom and volumes by 1% on average. Its competing phases and elements may have used any of our builds. Put on one zero, their energies agreed within 0.13 meV per atom in nine of ten, but about one magnetic run in fifty ended in another state."}, "notes": ["A learned potential took the relaxation's first steps, and DFT finished it. No distortion of lower symmetry was looked for, except any that an order of spins or orbitals brings, so the crystal may be unstable against one.", "The hull is built from a list of measured and predicted phases of these elements, in the same method. Most of those were relaxed by a learned potential and then loosely by DFT, which in a few left the potential's cell as it was.", "The energies of the metals with a U, and of O₂, F₂ and Cl₂, each have a shift that is fitted to measured formation enthalpies.", "The states at the Fermi level are averaged over about 0.1 eV.", "A label such as O1 counts that element's sites, in the structure's order.", "The formation energy is relative to Ni's fitted energy, bcc Nb and O₂'s fitted energy.", "Our list of phases has no other structure of this formula, so none was compared.", "r²SCAN+U can choose the wrong magnetic order, or give one to a crystal that really has none."], "caution": "Some of these results are doubtful; see the notes after them.", "values": {"formation_energy_eV_per_atom": -2.091, "energy_above_hull_meV_per_atom": 105, "band_gap_eV": 0.0, "states_at_fermi_level_per_eV_per_atom": 0.22, "unenhanced_sommerfeld_coefficient_mJ_per_K2_per_mol_of_atoms": 0.51, "density_g_per_cm3": 4.9, "volume_Å3_per_atom": 12.17, "magnetic_order": "ferromagnetic", "kind_of_order_is_decided_in_this_method": true, "net_moment_μB_per_formula_unit": 1.0, "dimensions_of_bonding": 3, "is_polar": false, "nearest_neighbours_Å": {"Nb–O": 1.8, "Ni–O": 1.85}, "neighbours": {"Ni": "6 O at 1.85 to 2.04 Å [NiO₆ octahedron, uneven bonds, angles 80 to 100°]", "Nb": "6 O (4 at 1.80 to 1.98 and 2 at 2.25 to 2.26 Å) [NbO₆ octahedron, uneven bonds, angles 71 to 109°]", "O1": "2 Nb at 1.86 and 2.26 Å and 1 Ni at 1.97 Å", "O2": "1 Nb at 1.80 Å and 1 Ni at 1.85 Å (Nb–O–Ni 172°)", "O3": "3 Ni (1 at 1.91 and 2 at 1.96 Å) and 1 Nb at 2.25 Å", "O4": "2 Nb at 1.98 Å and 1 Ni at 2.04 Å"}, "shortest_distances_of_other_pairs_Å": {"Ni–Ni": 2.9, "Ni–Nb": 3.19, "Nb–Nb": 3.26}, "lowest_mixture_of_other_formulas": [{"formula": "NiNb2O6", "space_group": "Pbcn", "share_of_atoms": 0.75, "formation_energy_eV_per_atom": -2.65, "structure_is_from": "the Materials Project"}, {"formula": "Ni7O8", "space_group": "Fm-3m", "share_of_atoms": 0.179, "formation_energy_eV_per_atom": -1.166, "structure_is_from": "our own calculations"}, {"formula": "O2", "share_of_atoms": 0.071}], "energy_above_that_mixture_meV_per_atom": 105}, "structure": {"cell": {"a": 12.49, "b": 3.823, "c": 6.468, "beta": 108.92}, "sites": [["Ni", "4i", 0.2034, 0, 0.3257], ["Nb", "4i", 0.1037, 0, 0.7317], ["O", "4i", 0.0534, 0, 0.3634], ["O", "4i", 0.1425, 0, 0.0244], ["O", "4i", 0.2617, 0, 0.6369], ["O", "4i", 0.3619, 0, 0.2992]], "relaxed_in": "r²SCAN+U (U = 2.4 eV on Ni)", "before_relaxation": {"source": "a calculated one from the Alexandria database", "space_group": "C2/m", "cell": {"a": 12.656, "b": 3.872, "c": 6.618, "beta": 108.87}, "sites": [["Ni", "4i", 0.2024, 0, 0.3234], ["Nb", "4i", 0.1043, 0, 0.7318], ["O", "4i", 0.053, 0, 0.3653], ["O", "4i", 0.1395, 0, 0.0213], ["O", "4i", 0.2614, 0, 0.6382], ["O", "4i", 0.36, 0, 0.2964]]}}, "notes_on_the_results": {"notes": ["Through its 6 O, Ni shares edges with 2 Ni and 3 Nb, and corners with 2 Ni (Ni–O–Ni 155°) and 2 Nb. Through its 6 O, Nb shares edges with 3 Ni and 1 Nb, and corners with 2 Ni and 2 Nb (Nb–O–Nb 149°).", "The relaxed crystal is itself among the listed phases, one built by analogy with a form of FeNbO₄.", "Occupations of the d shells' natural orbitals, out of 1 for each spin, with U = 2.4 eV on Ni: Ni, majority 1.00 × 2, 0.99, 0.95, 0.70 and minority 1.00, 0.99 × 2, 0.29, 0.21.", "The electrons with a U may settle in several states, and this is the lowest that a search found in this cell.", "It has no gap, as the valence and conduction bands overlap, by at least 0.33 eV.", "The crystal comes out as a metal with its U, which suits insulators: a U favours moments, and an order of charges or orbitals that would open a gap can be missed."]}, "run_times": {"relaxation_and_ground_state": ["The learned potential PET-OMat, first guess at the structure, which DFT may not use (12 atoms): 12 s on 4 vCPUs (AMD EPYC).", "r²SCAN+U single point, 6 runs (12 atoms): from 7 s to 14 s (both of those: 36 k-points, spin-polarised, light settings) on 4 vCPUs, summing to 68 s.", "r²SCAN+U single point, 21 runs (spin-polarised): from 5 s (12 atoms, 72 k-points) to 67 s (24 atoms, 320 k-points) on 16 vCPUs (AMD EPYC), summing to 8.1 min.", "r²SCAN+U single point (24 atoms, 320 k-points, spin-polarised): 5 s on one H100 GPU.", "r²SCAN+U search for the lowest filling of the orbitals, 3 runs (12 atoms, 16 k-points, spin-polarised, light settings): 13 to 19 s each on 4 vCPUs, summing to 46 s.", "r²SCAN+U relaxation, 5 runs (spin-polarised): from 35 s (24 atoms, 75 k-points, 9 steps) to 1.7 min (24 atoms, 64 k-points, 10 steps) on 16 vCPUs (AMD EPYC), summing to 4.3 min.", "r²SCAN+U single point with band energies (12 atoms, 640 k-points, bands at 424 k-points, spin-polarised): 27 s on 16 vCPUs (AMD EPYC).", "r²SCAN+U single point with band energies, 2 runs (12 atoms, 640 k-points, spin-polarised): 35 s (bands at 25 k-points) and 1.8 min (bands at 24 k-points) on 4 vCPUs.", "Together these used 3.7 vCPU-hours and 5 s of an H100."]}}